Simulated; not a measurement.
{"formula": "Rb2MnI4", "space_group": "P2_1/m", "property": "band gap", "method": {"name": "HSE06, without phonons or spin–orbit coupling, but for the values that name the coupling", "program": "dft"}, "notes": ["Whether the gap is direct is judged in the zone of the magnetic cell, which is twice as large as the crystal's primitive cell and folds its bands.", "Excitations within a partly filled d shell can absorb light far below this gap.", "That is with the moments along c, and is only an estimate, since a magnet's band edges may be other states in the two methods.", "The remaining notes are on the crystal's structure and ground state.", "r²SCAN+U+rVV10 can choose the wrong magnetic order, or give one to a crystal that really has none."], "caution": "The crystal's structure or ground state is in some doubt; see the notes after the results.", "structure": {"cell": {"a": 7.817, "b": 8.126, "c": 10.185, "beta": 109.27}, "sites": [["Rb", "2e", 0.2058, 0.25, 0.0443], ["Rb", "2e", 0.2755, 0.25, 0.577], ["Mn", "2e", 0.7873, 0.25, 0.2076], ["I", "2e", 0.5785, 0.25, 0.3717], ["I", "2e", 0.6104, 0.25, 0.9291], ["I", "4f", 0.02, 0.5075, 0.2713]], "relaxed_in": "r²SCAN+U+rVV10 (U = 1.7 eV on Mn)", "starting_structure": "a calculated one, made by putting other elements into a structure from the Materials Project or the Crystallography Open Database and relaxing it with the learned potential PET-OMat"}, "values": {"band_gap_eV": 4.39, "gap_type": "direct", "least_direct_gap_eV": 4.39, "band_gap_with_spin_orbit_eV": 4.21, "sizes_of_the_largest_moments_within_atomic_spheres_μB": {"Mn": 4.5}}, "ground_state": {"method": "r²SCAN+U+rVV10", "program": "dft", "energy_above_hull_meV_per_atom": 0, "band_gap_eV": 3.8, "band_gap_with_spin_orbit_eV": 3.61, "magnetic_order": "antiferromagnetic"}, "notes_on_the_results": {"notes": ["The gap with spin–orbit coupling is HSE06's, less the 0.18 eV that the coupling takes from the gap in r²SCAN+U+rVV10 on this structure.", "The remaining notes are on the crystal's structure and ground state.", "The ground state's band edges weren't searched for again with spin–orbit coupling, so its gap with that may be too wide."], "on_the_method": {"known_error": "We have no test on such salts of divalent manganese, and in our tests on ten ionic halides without moments, to which it gave 4 to 6 eV, HSE06 was 1.1 to 2.6 eV narrower than the measured band gap."}}, "run_times": {"this_property": ["HSE06 single point with band energies (28 atoms, 4 k-points, bands at 6 k-points, spin-polarised): 92 s on 32 vCPUs (Intel Xeon)."]}}